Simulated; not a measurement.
{"material": "GaN with B on 8.33% of the cation sites, as a (0001) film at +1% biaxial strain", "series": ["GaN with 4 X on cation sites, in a cell of 48 formula units, as a film at +1% strain: the element X changes", "Wurtzites with 4 B on cation sites, in a cell of 48 formula units, as a film at +1% strain: the host changes", "GaN with n B on cation sites, in a cell of 48 formula units, as a film at +1% strain: the number n changes", "GaN with 4 B on cation sites, in a cell of 48 formula units, as a film: the strain changes"], "method": "Plane-wave PAW DFT in our DFT code, with static nuclei, in a neutral periodic cell of 48 formula units, Ga44B4N48. Structures were searched with the learned potential PET-MAD, which also proposed the steps, and relaxed on r²SCAN+rVV10's forces at the k-point (¼, ¼, ¼). Values in r²SCAN, PBEsol and LDA are each relaxed again in that functional, on its own lattice, and HSE06's are single points on the r²SCAN+rVV10 structures. Energies, gaps and charges are taken on four k-points that include Γ, after a search for lower electronic states, which also tries spin in the main method, and in the others if the gap is narrow. A gap is between the last filled and the first empty level there, a defect's included. The smooth cutoff is centred at 570 eV, or 510 eV in HSE06. The film is a bulk cell with no surfaces, whose plane is held at this strain from the same composition's stress-free wurtzite phase (positive is tensile). Its height is free. The cations are in one fixed quasi-random arrangement. Coordinations are Hoppe's effective ones, with their weighted bond lengths. The layered structure is the wurtzite's own cell, relaxed with each column's mean buckling held at zero, so it needn't be a minimum. Two cells' levels are lined up by the mean electrostatic potential at their N atoms. There is no vibrational, surface or interface energy.", "known_errors": ["The checks against measurements give mean differences, for r²SCAN+rVV10 unless another method is named. Our marks were set beforehand. A value's is in brackets, and changes between compositions or stresses have to be within 50% of their size, with 80% going the right way.", "The lattice constant a, against AlScN and GaScN films: 0.8% off on 13 values (mark 1%); the changes are 31% off; 9 of 9 go the right way. This met our marks.", "The ratio c/a, against AlScN, AlBN, GaScN and ZnMgO films: 0.9% off on 20 values (mark 1.5%); the changes are 33% off; 12 of 12 go the right way. This met our marks.", "The HSE06 gap, against AlScN, AlBN, AlYN and ZnMgO films: 12% off on 13 values (mark 10%); the changes are 39% off; 7 of 8 go the right way. This missed our marks.", "The dopant's share past which rock salt is lower than wurtzite, against where it first appears in films: 33% off on 4 values (mark 25%). This missed our marks. It's 49% against 35 to 40% in AlScN, 37% against 58% in ZnMgO, and 19% against 30% in AlCrN.", "Other dopants weren't checked, nor the effects of vacancies or strain.", "VASP's r²SCAN+rVV10 differs by 1% on 7 energies (of 339 meV per formula unit on average).", "In undoped crystals, on 33 energies (of 350 meV per formula unit on average), the differences from the RPA are 3% for r²SCAN+rVV10, 5% for r²SCAN, 9% for PBEsol, 6% for LDA and 4% for HSE06.", "A doped cell's stress-free phases are searched twice, the second time harder. So a lower form may remain.", "Another quasi-random arrangement of the dopants changed 36 energies between phases by 5% on average, and 27 meV per formula unit at most."], "energy_over_the_wurtzite_phase_meV_per_formula_unit": {"layered hexagonal (held flat)": {"r²SCAN+rVV10": 449.2, "r²SCAN": 439.0, "PBEsol": 434.8, "LDA": 460.2, "HSE06": 444.5, "methods_agree_on_the_sign": "yes"}}, "lowest_of_these": {"r²SCAN+rVV10": "wurtzite", "r²SCAN": "wurtzite", "PBEsol": "wurtzite", "LDA": "wurtzite", "HSE06": "wurtzite"}, "changes": {"from": "GaN with B on 8.33% of the cation sites, as a (0001) film at 0% biaxial strain", "the layered hexagonal (held flat) phase's energy over the wurtzite phase's, in meV per formula unit": {"r²SCAN+rVV10": -35.5, "r²SCAN": -31.1, "PBEsol": -33.9, "LDA": -37.3, "HSE06": -31.7, "methods_agree_on_the_sign": "yes"}, "the wurtzite phase's gap, in eV": {"r²SCAN+rVV10": -0.08, "r²SCAN": -0.09, "PBEsol": -0.07, "LDA": -0.07, "HSE06": -0.1, "methods_agree_on_the_sign": "yes"}, "the wurtzite phase's last filled and first empty levels, in eV": {"HSE06": [0.01, -0.09]}}, "phases": {"wurtzite": {"search": "PET-MAD relaxed 17 starts, of which 17 kept this phase, and r²SCAN+rVV10 refined 1.", "r²SCAN+rVV10": {"a_A": 3.156, "c_A": 5.068, "c_over_a": 1.606, "mean_u": 0.3792, "least_and_most_buckling_of_a_column_A": [0.55, 0.76], "volume_per_cation_site_A3": 21.86, "by_element": {"Ga": {"coordination": 4.0, "bond_A": 1.948, "bader_charge_e": 1.66}, "B": {"coordination": 4.0, "bond_A": 1.659, "bader_charge_e": 2.19}, "N": {"coordination": 3.7, "bond_A": 1.899, "bader_charge_e": -1.7}}, "mean_stress_in_the_plane_GPa": 4.5}, "r²SCAN": {"a_A": 3.163, "c_A": 5.079}, "PBEsol": {"a_A": 3.161, "c_A": 5.077}, "LDA": {"a_A": 3.132, "c_A": 5.034}, "gap_eV": {"r²SCAN+rVV10": 2.5, "r²SCAN": 2.49, "PBEsol": 2.03, "LDA": 2.27, "HSE06": 3.39}}, "layered hexagonal (held flat)": {"r²SCAN+rVV10": {"a_A": 3.156, "c_A": 5.087, "c_over_a": 1.612, "mean_u": 0.5, "least_and_most_buckling_of_a_column_A": [0.0, 0.0], "volume_per_cation_site_A3": 21.95, "by_element": {"Ga": {"coordination": 3.3, "bond_A": 1.878, "bader_charge_e": 1.69}, "B": {"coordination": 3.0, "bond_A": 1.492, "bader_charge_e": 2.28}, "N": {"coordination": 2.7, "bond_A": 1.782, "bader_charge_e": -1.74}}, "mean_stress_in_the_plane_GPa": -8.1}, "r²SCAN": {"a_A": 3.163, "c_A": 5.155}, "PBEsol": {"a_A": 3.161, "c_A": 5.102}, "LDA": {"a_A": 3.132, "c_A": 5.043}, "gap_eV": {"r²SCAN+rVV10": 2.56, "r²SCAN": 2.5, "PBEsol": 2.06, "LDA": 2.34, "HSE06": 3.42}, "last_filled_and_first_empty_levels'_shifts_from_the_wurtzite_phase_eV": {"HSE06": [-0.02, 0.01]}}}, "r²SCAN+rVV10_structure_of_the_wurtzite_phase": {"cell_A": [[9.469, 0.0, 0.0], [0.0, 10.934, 0.0], [0.0, 0.0, 10.137]], "fractional_positions": {"Ga": "0.0008 0.9975 0.0009; 0.1685 0.2500 0.0006; 0.9986 0.1668 0.2500; 0.1737 0.4176 0.2561; 0.0067 0.0005 0.5006; 0.1745 0.2472 0.5001; 0.9997 0.1658 0.7517; 0.1747 0.4164 0.7430; 0.0015 0.4994 0.0005; 0.1695 0.7504 0.0002; 0.9958 0.6668 0.2503; 0.1727 0.9179 0.2571; 0.0085 0.5022 0.5013; 0.1760 0.7471 0.5011; 0.9988 0.6675 0.7515; 0.1720 0.9170 0.7432; 0.3345 0.9997 0.9983; 0.4982 0.2559 0.9927; 0.3377 0.1626 0.2548; 0.4978 0.4249 0.2535; 0.4927 0.2544 0.5049; 0.3365 0.1696 0.7440; 0.3354 0.4987 0.9904; 0.5021 0.7484 0.0056; 0.3389 0.6592 0.2554; 0.4997 0.9134 0.2563; 0.4956 0.7469 0.4936; 0.3393 0.6582 0.7437; 0.4971 0.9164 0.7434; 0.6641 0.0003 0.0001; 0.8326 0.2517 0.0015; 0.6644 0.1702 0.2501; 0.8294 0.4254 0.2517; 0.6583 0.0036 0.5008; 0.8335 0.2528 0.5006; 0.6635 0.1741 0.7507; 0.8263 0.4178 0.7500; 0.6605 0.5029 0.9991; 0.8275 0.7471 0.0062; 0.8275 0.9119 0.2517; 0.6546 0.5023 0.4986; 0.8294 0.7486 0.4943; 0.6606 0.6610 0.7487; 0.8299 0.9147 0.7497", "B": "0.3355 0.9991 0.5028; 0.5001 0.4169 0.7422; 0.3407 0.4945 0.5036; 0.6641 0.6668 0.2527", "N": "0.9995 0.9951 0.1935; 0.1700 0.2488 0.1937; 0.0020 0.1695 0.4401; 0.1940 0.4242 0.4514; 0.9992 0.9977 0.6906; 0.1660 0.2484 0.6891; 0.9996 0.1662 0.9429; 0.1668 0.4160 0.9347; 0.0038 0.4988 0.1928; 0.1707 0.7499 0.1941; 0.0033 0.6707 0.4400; 0.1928 0.9249 0.4503; 0.9996 0.4998 0.6913; 0.1700 0.7462 0.6908; 0.9986 0.6683 0.9439; 0.1685 0.9170 0.9353; 0.3371 0.9977 0.1869; 0.4995 0.2575 0.1875; 0.3366 0.1430 0.4487; 0.4748 0.4250 0.4444; 0.3359 0.0031 0.6645; 0.4999 0.2746 0.6961; 0.3341 0.1656 0.9352; 0.4987 0.4192 0.9088; 0.3339 0.4990 0.1801; 0.5207 0.7390 0.2017; 0.3348 0.6387 0.4495; 0.4759 0.9247 0.4485; 0.3549 0.4882 0.6735; 0.5011 0.7493 0.6833; 0.3357 0.6668 0.9365; 0.4989 0.9144 0.9364; 0.6637 0.0012 0.1922; 0.8316 0.2554 0.1921; 0.6619 0.1728 0.4415; 0.8318 0.4221 0.4430; 0.6641 0.0049 0.6909; 0.8340 0.2509 0.6908; 0.6655 0.1680 0.9409; 0.8301 0.4193 0.9419; 0.6628 0.5232 0.1969; 0.8087 0.7376 0.1995; 0.6634 0.6676 0.4150; 0.8313 0.9194 0.4420; 0.6424 0.4889 0.6922; 0.8280 0.7455 0.6861; 0.6647 0.6669 0.9366; 0.8317 0.9145 0.9422"}}, "run_times": ["one phase's search with PET-MAD, and its r²SCAN+rVV10 relaxations in our DFT code (96 atoms): 140 s on 4 vCPUs (AMD EPYC).", "one phase's search with PET-MAD, and its r²SCAN+rVV10 relaxations in our DFT code (96 atoms): 143 s on 8 vCPUs (Intel Xeon).", "one phase's r²SCAN+rVV10 relaxations in our DFT code as a clamped film, with starts and steps from PET-MAD (96 atoms): 92 s on 8 vCPUs (AMD EPYC).", "one route's r²SCAN+rVV10 relaxations and elastic bands in our DFT code, with starts and steps from PET-MAD (96 atoms): 628 s on 8 vCPUs (AMD EPYC).", "r²SCAN+rVV10 single points in our DFT code, with a search for lower electronic states and Bader charges (96 atoms): 560 s on 8 vCPUs (Intel Xeon).", "the phases, bands and saddle relaxed again in r²SCAN, in our DFT code, with steps from PET-MAD (96 atoms): 794 s on 8 vCPUs (AMD EPYC).", "r²SCAN single points in our DFT code, with a search for lower electronic states (96 atoms): 143 s on 8 vCPUs (Intel Xeon).", "the phases, bands and saddle relaxed again in PBEsol, in our DFT code, with steps from PET-MAD (96 atoms): 393 s on 8 vCPUs (AMD EPYC).", "PBEsol single points in our DFT code, with a search for lower electronic states (96 atoms): 71 s on 8 vCPUs (AMD EPYC).", "the phases, bands and saddle relaxed again in LDA, in our DFT code, with steps from PET-MAD (96 atoms): 359 s on 8 vCPUs (Intel Xeon).", "LDA single points in our DFT code, with a search for lower electronic states (96 atoms): 84 s on 8 vCPUs (Intel Xeon).", "HSE06 single points in our DFT code, with a search for lower electronic states (96 atoms): 818 s on 16 vCPUs (AMD EPYC)."]}